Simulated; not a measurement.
{"formula": "TaSbO5", "space_group": "C2/c", "property": "relaxed structure and formation energy", "method": {"name": "r²SCAN", "program": "dft", "known_error": "On oxides and halides in our tests, it missed measured formation enthalpies by 0.07 eV per atom and volumes by 1% on average. Its competing phases and elements may have used one too. Put on one zero, their energies agreed within 0.13 meV per atom in nine of ten, but about one magnetic run in fifty ended in another state."}, "notes": ["A learned potential took the relaxation's first steps, and DFT finished it. No distortion of lower symmetry was looked for, except any that an order of spins or orbitals brings, so the crystal may be unstable against one.", "The values with spin–orbit coupling rest on a further run, with no atom moved. All the others leave it out.", "The hull is built from a list of measured and predicted phases of these elements, in the same method. Most of those were relaxed by a learned potential and then loosely by DFT, which in a few left the potential's cell as it was.", "In our tests the cohesive energies of 22 transition metals missed by 0.4 eV per atom on average, and a compound carries its elements' errors in proportion.", "A label such as O1 counts that element's sites, in the structure's order.", "The formation energy is relative to bcc Ta, rhombohedral Sb and O₂ molecules.", "In a wide-gap oxide of Ti, V, Nb, Ta, Mo or W, the gap in r²SCAN is typically 0 to 15% below the measured edge of absorption, by our tests."], "values": {"formation_energy_eV_per_atom": -2.258, "energy_above_hull_meV_per_atom": 13, "cohesive_energy_eV_per_atom": 5.79, "band_gap_eV": 3.27, "gap_is_direct": false, "least_direct_gap_eV": 3.62, "density_g_per_cm3": 7.46, "volume_Å3_per_atom": 12.16, "magnetic_order": "none", "formation_energy_with_spin_orbit_eV_per_atom": -2.249, "band_gap_with_spin_orbit_eV": 3.25, "least_direct_gap_with_spin_orbit_eV": 3.6, "dimensions_of_bonding": 3, "is_polar": false, "nearest_neighbours_Å": {"Ta–O": 1.9, "Sb–O": 1.93}, "neighbours": {"Ta": "7 O at 1.90 to 2.36 Å [distorted TaO₇ pentagonal bipyramid]", "Sb": "6 O (2 at 1.93, 2 at 1.96 and 2 at 1.97 Å) [SbO₆ octahedron, angles 77 to 103°]", "O1": "2 Sb at 1.96 Å and 1 Ta at 2.12 Å", "O2": "1 Sb at 1.97 Å and 2 Ta at 1.99 and 2.36 Å", "O3": "1 Ta at 1.90 Å and 1 Sb at 1.93 Å (Ta–O–Sb 173°)"}, "shortest_distances_of_other_pairs_Å": {"Ta–Sb": 3.41, "Sb–Sb": 3.6, "Ta–Ta": 3.63}, "lowest_mixture_of_other_formulas": [{"formula": "Sb2O5", "space_group": "C2/c", "share_of_atoms": 0.5, "formation_energy_eV_per_atom": -1.415}, {"formula": "Ta2O5", "space_group": "C2/c", "share_of_atoms": 0.5, "formation_energy_eV_per_atom": -3.09, "structure_is_by_analogy": true}], "energy_above_that_mixture_meV_per_atom": -5}, "structure": {"cell": {"a": 8.423, "b": 6.19, "c": 7.207, "beta": 115}, "sites": [["Ta", "4e", 0, 0.4673, 0.25], ["Sb", "4a", 0, 0, 0], ["O", "4e", 0, 0.1252, 0.25], ["O", "8f", 0.0129, 0.313, 0.9568], ["O", "8f", 0.2483, 0.4683, 0.3666]], "relaxed_in": "r²SCAN", "before_relaxation": {"source": "a calculated one from the Alexandria database", "space_group": "C2/c", "cell": {"a": 8.515, "b": 6.256, "c": 7.291, "beta": 115.03}, "sites": [["Ta", "4e", 0, 0.467, 0.25], ["Sb", "4a", 0, 0, 0], ["O", "4e", 0, 0.1265, 0.25], ["O", "8f", 0.0118, 0.314, 0.9578], ["O", "8f", 0.2475, 0.4701, 0.3669]]}}, "notes_on_the_results": {"notes": ["Through its 7 O, Ta shares edges with 2 Ta and 2 Sb, and corners with 4 Sb. Through its 6 O, Sb shares edges with 2 Ta, and corners with 4 Ta and 2 Sb (Sb–O–Sb 133°).", "The crystal lies 13 meV per atom above another structure of this formula, one from our own calculations in space group Cc. That structure has a formation energy of −2.270 eV per atom and 11.8 Å³ per atom, and is listed with 14 atoms in its primitive cell. On its own mesh of k-points, that structure's gap is 3.1 eV in r²SCAN.", "The relaxed crystal is itself among the listed phases, one from Alexandria.", "No moments survive from a start with parallel spins.", "The band gap is indirect, from Γ to a point near k = (0, 0.8, 0). The least direct gap lies at a point near k = (0, 0.2, 0). Here k is in the reciprocal axes of the conventional cell."]}, "run_times": {"relaxation_and_ground_state": ["The learned potential PET-MAD, first guess at the structure, which DFT may not use (14 atoms): 12 s on 4 vCPUs (AMD EPYC).", "r²SCAN single point, 3 runs (14 atoms): from 9 s (45 k-points) to 14 s (245 k-points) on 4 vCPUs (Intel Xeon), summing to 33 s.", "r²SCAN relaxation (14 atoms, 60 k-points, 7 steps): 8 s on 4 vCPUs (AMD EPYC 9R45).", "r²SCAN single point with band energies (14 atoms, 60 k-points, bands at 117 k-points): 22 s on 4 vCPUs (Intel Xeon Platinum 8259CL).", "r²SCAN single point with band energies (14 atoms, 60 k-points, bands at 23 k-points): 3 s on one H100 GPU.", "r²SCAN+SOC single point with band energies (14 atoms, 45 k-points, bands at 12 k-points): 17 s on 4 vCPUs (Intel Xeon 6975P-C).", "Together these used 6.1 vCPU-minutes and 3 s of an H100."]}}